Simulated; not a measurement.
{"formula": "In8SbAs7", "space_group": "F-43m", "property": "thermal expansion", "method": {"name": "the quasi-harmonic approximation to first order (Grüneisen's relation), by finite displacements in r²SCAN+rVV10", "program": "The DFT code for the forces and stresses, with our own scripts for the phonons and their sums", "known_error": "In our test of r²SCAN on 24 metals, mostly elements, the mean coefficient near 300 K was typically 10% from the measured one, and nine in ten were within 27%."}, "notes": ["The phonons are frozen waves at 3 special wavevectors, in supercells of up to 64 atoms, with the crystal pulled and pushed by up to 0.8%.", "The modes and the stiffness are kept as at 0 K, so above 300 K a real crystal's coefficient usually rises further than these do.", "The full quasi-harmonic approximation, which lets the crystal soften as it swells and here, as a simplification, takes each frequency as a straight line in the strain, is no surer than the first order.", "The listed modes are at the volume of 0 K, and their Grüneisen parameters are for pressure from all sides. A single mode's is less sure than a group's, above all at a low frequency.", "Left out are defects, melting and other changes of phase, and any anharmonicity beyond the modes' shift with strain.", "A mean coefficient is over the directions, and at one temperature unless a range is named. The bulk moduli are Reuss's bound. Those at 0 and 300 K are the static lattice's at those temperatures' volumes, so they have only the softening that comes from swelling. The modes are grouped by frequency, and their Grüneisen parameters are weighted by heat capacity. Those, the thermal pressures and any compliances are at the volume of 0 K with zero-point motion, and the mean coefficient is the thermal pressure over three times the modulus there.", "Wavevectors q are in the reciprocal axes of the conventional cell.", "The values leave out spin–orbit coupling."], "caution": "The crystal's structure or ground state is in some doubt; see the notes after the results.", "structure": {"cell": {"a": 12.278}, "sites": [["In", "16e", 0.1295, 0.1295, 0.1295], ["In", "16e", 0.6247, 0.6247, 0.6247], ["Sb", "4a", 0, 0, 0], ["As", "4b", 0.5, 0.5, 0.5], ["As", "24g", 0.5005, 0.25, 0.25]], "relaxed_in": "r²SCAN+rVV10", "starting_structure": "an ordered model of a disordered alloy, made by putting other elements into a structure from the Materials Project or the Crystallography Open Database and relaxing it with the learned potential PET-OMat"}, "values": {"mean_linear_expansion_at_300_K_1e-6_per_K": 5.1, "mean_linear_expansion_by_temperature_1e-6_per_K": {"100 K": 2.3, "200 K": 4.6, "300 K": 5.1, "400 K": 5.3, "500 K": 5.5, "700 K": 5.5, "1000 K": 5.6, "1300 K": 5.6}, "mean_linear_expansion_from_300_to_1000_K_1e-6_per_K": 5.5, "fully_quasi_harmonic_expansion_at_300_K_1e-6_per_K": 5.3, "mean_gruneisen_parameter_at_300_K": 0.64, "mean_frequency_by_third_of_the_modes_cm-1": {"lowest": 54, "middle": 159, "highest": 214}, "gruneisen_parameter_by_third_of_the_modes": {"lowest": -0.7, "middle": 1.2, "highest": 1.5}, "part_of_mean_expansion_by_third_of_the_modes_1e-6_per_K": {"lowest": -1.8, "middle": 3.2, "highest": 3.8}, "thermal_pressure_at_300_K_MPa_per_K": 0.88, "zero_point_swelling_percent_of_volume": 0.29, "volume_at_300_K_Å3_per_atom": 29.08, "density_at_300_K_g_per_cm3": 5.58, "static_bulk_modulus_GPa": 58, "bulk_modulus_at_0_K_GPa": 57, "bulk_modulus_at_300_K_GPa": 56, "heat_capacity_at_constant_pressure_at_300_K_J_per_K_mol_atoms": 23.9, "specific_heat_at_300_K_J_per_g_K": 0.244, "calculated_wavevectors": [{"at": "q = (1/2, 0, 0)", "percent_of_zone": 25.0, "modes_as_cm-1_and_gruneisen_parameter": [[31, -0.1], [31, -0.1], [43, -1.7], [43, -1.7], [45, -1.4], [46, -1.4], [51, 1.2], [51, -1.5], [51, -1.5], [54, -1.0], [54, -1.0], [54, -0.5], [57, -0.4], [58, -0.7], [58, -0.7], [63, -0.9], [63, -0.8], [132, 0.9], [133, 0.9], [133, 0.9], [137, 0.9], [142, 1.2], [155, 1.2], [158, 1.1], [178, 1.36], [178, 1.36], [190, 1.38], [193, 1.5], [193, 1.5], [198, 1.49], [203, 1.43], [203, 1.43], [204, 1.49], [205, 1.66], [205, 1.57], [205, 1.57], [209, 1.58], [209, 1.37], [210, 1.48], [210, 1.48], [215, 1.49], [215, 1.55], [215, 1.55], [216, 1.5], [218, 1.47], [220, 1.42], [220, 1.42], [227, 1.23]]}, {"at": "q = (1/2, 1/2, 0)", "percent_of_zone": 50.0, "modes_as_cm-1_and_gruneisen_parameter": [[31, -0.6], [42, -1.6], [43, 0.0], [45, -1.2], [51, -0.8], [52, -1.5], [53, -1.0], [53, -0.3], [54, -0.5], [56, -0.9], [57, -0.8], [61, -0.7], [62, -0.7], [67, -0.3], [69, -0.2], [73, -0.2], [74, 1.1], [116, 1.0], [119, 1.0], [135, 1.0], [136, 1.2], [136, 1.1], [138, 1.0], [151, 1.1], [177, 1.38], [183, 1.4], [186, 1.42], [190, 1.4], [192, 1.48], [199, 1.45], [201, 1.45], [203, 1.46], [204, 1.44], [204, 1.68], [205, 1.6], [206, 1.52], [208, 1.48], [209, 1.52], [210, 1.54], [214, 1.49], [215, 1.43], [217, 1.43], [217, 1.53], [217, 1.5], [220, 1.48], [222, 1.4], [222, 1.43], [226, 1.26]]}, {"at": "W", "percent_of_zone": 25.0, "modes_as_cm-1_and_gruneisen_parameter": [[46, -0.8], [47, -0.7], [49, -0.5], [49, -0.5], [54, -0.6], [56, -0.6], [56, -0.4], [57, -0.6], [58, -0.4], [58, -0.4], [58, -0.5], [60, -0.5], [70, -0.3], [74, -0.3], [74, -0.2], [76, -0.2], [103, 1.2], [103, 1.1], [104, 1.2], [108, 1.2], [136, 1.2], [136, 1.2], [137, 1.2], [141, 1.1], [177, 1.38], [178, 1.38], [183, 1.42], [185, 1.45], [193, 1.42], [200, 1.42], [202, 1.5], [202, 1.46], [203, 1.52], [204, 1.68], [205, 1.57], [205, 1.59], [208, 1.42], [209, 1.59], [210, 1.51], [214, 1.49], [218, 1.36], [219, 1.48], [220, 1.38], [220, 1.55], [221, 1.36], [223, 1.41], [224, 1.4], [224, 1.31]]}]}, "ground_state": {"method": "r²SCAN+rVV10", "program": "dft", "energy_above_hull_meV_per_atom": 12, "magnetic_order": "none"}, "notes_on_the_results": {"notes": ["As a check, a set that samples the zone more coarsely (2 special wavevectors, in supercells of up to 32 atoms) gives a mean coefficient of 5.1 × 10⁻⁶/K and a mean Grüneisen parameter of 0.63. Both sets were chosen by the learned potentials PET-OMAD and PET-MAD, which give 5.6 and 4.5 × 10⁻⁶/K for the mean coefficient, on structures that the potentials relaxed and DFT didn't.", "In the coarser set of wavevectors, the Grüneisen parameters of the groups of modes differ by up to 0.11, and their mean frequencies by up to 3%.", "Modes with a negative Grüneisen parameter, which stiffen as the crystal swells, take 2.0 × 10⁻⁶/K from the mean coefficient, which is 28% of what the rest adds. In the coarser set that share is 30%. They lie at 52 cm⁻¹ on average, with 66% of their kinetic energy on In.", "In DFT the crystal has no imaginary mode at the wavevectors that were calculated for these numbers, near the volume that zero-point motion gives it. The electrons are smeared by 0.25 eV, which can hide an instability that comes from states near the Fermi level. The crystal is stable throughout the zone in the learned potentials PET-OMAD, PET-MAD and PET-OMat, on structures that the potentials relaxed and DFT didn't.", "A separate calculation of its harmonic spectrum, by frozen waves, found no imaginary mode at its own wavevectors.", "The remaining notes are on the crystal's structure and ground state.", "The ground state's bands, in r²SCAN+rVV10, touch or overlap only slightly, and that functional can close a real gap."]}, "run_times": {"this_property": ["The learned potential PET-OMAD, relaxation, and quasi-harmonic phonons in supercells (16-atom unit cell): 75 s on 4 vCPUs (AMD EPYC).", "The learned potential PET-MAD, relaxation, and quasi-harmonic phonons in supercells (16-atom unit cell): 1.8 min on 4 vCPUs (AMD EPYC).", "The learned potential PET-OMat, relaxation, and quasi-harmonic phonons in supercells (16-atom unit cell): 76 s on 4 vCPUs (AMD EPYC).", "r²SCAN+rVV10 single point, 12 runs (16 atoms, 5×5×5 k-mesh): 30 to 49 s each on 4 vCPUs (AMD EPYC), summing to 8.5 min.", "r²SCAN+rVV10 single point, 98 runs: from 34 s (32 atoms, 32 k-points) to 3.6 min (64 atoms, 3×3×3 k-mesh) on 16 vCPUs (AMD EPYC), summing to 2.5 h.", "Together these used 41 vCPU-hours."]}}